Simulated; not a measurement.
{"formula": "NaPr2(SO4)2F3", "space_group": "C2/c", "property": "Bader charges", "method": {"name": "r²SCAN, with Bader's analysis of the density", "program": "our DFT code", "known_error": "In our tests on ten compounds of lanthanides with 4f in the core, our DFT code's charge on the lanthanide was 0.03 to 0.08 e higher than VASP's, and no other element's differed by more."}, "notes": ["A Bader charge is not an oxidation state: in a salt it's usually smaller, and in an alloy it also counts how the atoms share the space.", "Our own script averages the atoms' charges, and gives any maximum of the density on a bond between two like atoms of a non-metal or metalloid to those atoms.", "The remaining notes are on the crystal's structure and ground state.", "Pr is calculated as trivalent, with its 4f electrons held in the core, so their moment and levels are left out. Its PAW file is pslibrary's, regenerated with an added f projector that was set by agreement with VASP.", "Pr's filled 4f level can really lie above the anions' bands, and narrow the gap greatly.", "The gap in r²SCAN is usually too narrow, unless a real 4f level lies inside it."], "values": {"mean_charges_e": {"Na": 0.91, "Pr": 2.43, "S": 4.11, "O": -1.44, "F": -0.82}, "mean_basin_volumes_Å3": {"Na": 8.7, "Pr": 15.9, "S": 3.4, "O": 14.4, "F": 12.9}}, "structure": {"cell": {"a": 15.656, "b": 6.93, "c": 8.241, "beta": 115.71}, "sites": [["Na", "4e", 0, 0.1223, 0.25], ["Pr", "8f", 0.1197, 0.4086, 0.962], ["S", "8f", 0.1786, 0.0853, 0.6619], ["O", "8f", 0.1197, 0.0901, 0.1139], ["O", "8f", 0.1308, 0.2357, 0.5263], ["O", "8f", 0.1943, 0.1504, 0.8451], ["O", "8f", 0.2249, 0.4527, 0.3208], ["F", "4e", 0, 0.7886, 0.25], ["F", "8f", 0.0446, 0.4436, 0.1602]], "relaxed_in": "r²SCAN", "starting_structure": "a calculated one from the Materials Project"}, "ground_state": {"method": "r²SCAN", "program": "our DFT code", "energy_above_hull_meV_per_atom": 0, "magnetic_order_without_4f_moments": "none"}, "run_times": {"this_property": ["Our DFT code, r²SCAN single point with Bader charges (32 atoms, 120 k-points): 28 s on 16 vCPUs (AMD EPYC)."]}}